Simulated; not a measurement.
{"formula": "RaMnF4", "space_group": "Cmc2_1", "property": "relaxed structure and formation energy", "method": {"name": "r²SCAN+U (U = 1.7 eV on Mn)", "program": "dft", "known_error": "On oxides and halides with a U in our tests, it missed measured formation enthalpies by 0.03 eV per atom and volumes by 1% on average."}, "notes": ["DFT took every step of the relaxation. No distortion of lower symmetry was looked for, except any that an order of spins or orbitals brings, so the crystal may be unstable against one.", "The values with spin–orbit coupling rest on a further run, with no atom moved and the spins started along c. All the others leave it out.", "The hull is built from a list of measured and predicted phases of these elements, in the same method. Most of those were relaxed by a learned potential and then loosely by DFT, which in a few left the potential's cell as it was.", "The energies of the metals with a U, and of O₂, F₂ and Cl₂, each have a shift that is fitted to measured formation enthalpies.", "In our tests on fluorides of Cr and Co, the method favoured the metal's higher valence by about 0.2 eV per metal atom, which bears on the energy above the hull.", "A label such as F1 counts that element's sites, in the structure's order.", "The formation energy is relative to bcc Ra, Mn's fitted energy and F₂'s fitted energy.", "Our list of phases has no other structure of this formula, so none was compared.", "Nearly all the compounds of Ra from which the hull is built are copies of like elements' compounds, so a missing competing phase is likelier than usual.", "Radium has no stable isotope, so this crystal is radioactive.", "Its gap is called direct or indirect in the zone of the magnetic cell, which is twice as large as the crystal's primitive cell and folds its bands.", "In our tests on five chlorides and bromides, the gap in r²SCAN with a U was up to 1.5 eV too narrow. We have tested no fluoride, whose gap may be several eV too narrow.", "r²SCAN+U can choose the wrong magnetic order, or give one to a crystal that really has none."], "structure": {"cell": {"a": 4.338, "b": 15.08, "c": 6.083}, "sites": [["Ra", "4a", 0, 0.1502, 0], ["Mn", "4a", 0, 0.4137, 0.0399], ["F", "4a", 0, 0.0775, 0.553], ["F", "4a", 0, 0.3005, 0.2414], ["F", "4a", 0, 0.3301, 0.7712], ["F", "4a", 0, 0.4677, 0.3696]], "relaxed_in": "r²SCAN+U (U = 1.7 eV on Mn)", "before_relaxation": {"source": "a guess, made by putting other elements into another crystal's structure, with its cell estimated from like compounds, by learned potentials and a fit to DFT's volumes", "space_group": "Cmc2_1", "cell": {"a": 4.262, "b": 14.759, "c": 5.947}, "sites": [["Ra", "4a", 0, 0.1554, 0], ["Mn", "4a", 0, 0.4151, 0.0486], ["F", "4a", 0, 0.0796, 0.569], ["F", "4a", 0, 0.2984, 0.2465], ["F", "4a", 0, 0.3319, 0.7725], ["F", "4a", 0, 0.4621, 0.3945]]}}, "values": {"formation_energy_eV_per_atom": -3.538, "energy_above_hull_meV_per_atom": 0, "band_gap_eV": 3.92, "gap_is_direct": true, "least_direct_gap_eV": 3.92, "density_g_per_cm3": 5.96, "volume_Å3_per_atom": 16.58, "magnetic_order": "antiferromagnetic", "kind_of_order_is_decided_in_this_method": true, "net_moment_μB_per_formula_unit": 0.0, "formation_energy_with_spin_orbit_eV_per_atom": -3.536, "band_gap_with_spin_orbit_eV": 3.93, "dimensions_of_bonding": 3, "is_polar": true, "nearest_neighbours_Å": {"Mn–F": 2.06, "Ra–F": 2.7}, "neighbours": {"Ra": "11 F (9 at 2.70 to 3.05 and 2 at 3.45 to 3.54 Å) [2 more F at 4.16 Å]", "Mn": "6 F at 2.06 to 2.17 Å [MnF₆ octahedron, angles 76 to 98°]", "F1": "2 Mn at 2.17 Å (172° apart) and 3 Ra (1 at 2.93, 1 at 3.45 and 1 at 3.54 Å)", "F2": "1 Mn at 2.10 Å and 3 Ra (1 at 2.70 and 2 at 2.78 Å)", "F3": "1 Mn at 2.06 Å and 3 Ra (2 at 2.74 and 1 at 3.05 Å)", "F4": "2 Mn at 2.07 and 2.16 Å (142° apart) and 2 Ra at 2.91 Å"}, "shortest_distances_of_other_pairs_Å": {"Ra–Mn": 3.67}, "lowest_mixture_of_other_formulas": [{"formula": "Ra2MnF6", "space_group": "P-3m1", "share_of_atoms": 0.625, "formation_energy_eV_per_atom": -3.723, "structure_is_by_analogy": true}, {"formula": "Ra2Mn7F18", "space_group": "P-1", "share_of_atoms": 0.375, "formation_energy_eV_per_atom": -3.22, "structure_is_by_analogy": true}], "energy_above_that_mixture_meV_per_atom": -4}, "notes_on_the_results": {"notes": ["Through its 11 F, Ra shares faces with 2 Ra and 2 Mn, edges with 6 Ra and 5 Mn, and corners with 2 Ra. Through its 6 F, Mn shares faces with 2 Ra, edges with 5 Ra, and corners with 4 Mn (Mn–F–Mn 142 to 172°).", "The relaxed crystal is itself among the listed phases, one built by analogy with a form of BaMnF₄.", "Occupations of the d shells' natural orbitals, out of 1 for each spin, with U = 1.7 eV on Mn: Mn, majority 1.00 × 3, 0.99 × 2 and minority 0.08, 0.07, 0.03 × 2, 0.02."]}, "run_times": {"relaxation_and_ground_state": ["r²SCAN+U single point, 9 runs (spin-polarised): from 50 s to 2.7 min (both of those: 24 atoms, 24 k-points, light settings) on 4 vCPUs (Intel Xeon), summing to 12 min.", "r²SCAN+U single point, 3 runs (spin-polarised): from 9 s (24 atoms, 24 k-points, light settings) to 36 s (24 atoms, 120 k-points) on 16 vCPUs (AMD EPYC), summing to 73 s.", "r²SCAN+U relaxation (12 atoms, 48 k-points, spin-polarised, 11 steps): 63 s on 16 vCPUs (AMD EPYC).", "r²SCAN+U single point with band energies, 3 runs (24 atoms, spin-polarised): from 21 s (18 k-points, bands at 13 k-points) to 3.8 min (120 k-points, bands at 85 k-points) on 16 vCPUs, summing to 6.3 min.", "r²SCAN+U+SOC single point with band energies (24 atoms, 18 k-points, bands at 13 k-points): 97 s on 16 vCPUs (AMD EPYC).", "Together these used 3.5 vCPU-hours."]}}